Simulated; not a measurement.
{"formula": "LaFeCoP2", "space_group": "I-4m2", "property": "Mössbauer parameters", "of": {"nucleus": "57Fe"}, "method": {"name": "r²SCAN", "program": "dft", "known_error": "In our tests its isomer shifts missed 37 measured ones by 0.07 mm/s on average, and its splittings were typically a quarter off, but far more in FeSi, FeP and FeSe and where d orbitals are nearly degenerate."}, "notes": ["The parameters are for atoms at rest. Velocities are for the γ ray of 14.41 keV. The splitting has the sign of eQVzz, for the excited level's tabulated quadrupole moment Q of +160 mb (Stone, IAEA, INDC(NDS)-0833, 2021).", "The isomer shift is against α-iron, at room temperature, from the density at the nucleus by a straight line that is fitted to the measured shifts of 37 sites.", "The remaining notes are on the crystal's structure and ground state.", "r²SCAN puts the magnetic metals Cr, Fe and Co too low in energy beside many of their compounds, so one that has been made can seem unstable, most of all where that element is among its competing phases."], "values": {"sites": {"Fe": {"isomer_shift_mm_per_s": 0.16, "quadrupole_splitting_mm_per_s": -0.3, "Vzz_1e21_V_per_m2": -1.81, "asymmetry": 0, "Vzz_axis": "along c"}}}, "structure": {"cell": {"a": 3.723, "c": 11.41}, "sites": [["La", "2a", 0, 0, 0], ["Fe", "2c", 0, 0.5, 0.25], ["Co", "2d", 0, 0.5, 0.75], ["P", "4e", 0, 0, 0.3503]], "relaxed_in": "r²SCAN", "starting_structure": "a calculated one from the Alexandria database"}, "ground_state": {"method": "r²SCAN", "program": "dft", "energy_above_hull_meV_per_atom": 36, "magnetic_order": "none"}, "notes_on_the_results": {"notes": ["By Löwdin's projections, Fe's d orbitals hold 7.09 electrons, and dxy + dx²−y² − (dxz + dyz)/2 − dz² is −0.19, with z along the axis of Vzz. These counts move charge from anions to cations, so they compare only between sites with like neighbours, and to about 0.03 electron. A positive imbalance makes Vzz more positive, but uneven p orbitals, which aren't counted, often outweigh it."]}, "run_times": {"this_property": ["r²SCAN single point with electric field gradients (5 atoms, 6,561 k-points): 17 s on 16 vCPUs (AMD EPYC).", "r²SCAN single point with electric field gradients (5 atoms, 2,304 k-points): 29 s on 4 vCPUs (AMD EPYC).", "r²SCAN single point (5 atoms, 1,125 k-points): 19 s on 4 vCPUs (AMD EPYC).", "Together these used 7.7 vCPU-minutes."]}}